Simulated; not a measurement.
{"formula": "NiPdS4", "space_group": "C2/c", "property": "electric field gradients and quadrupole couplings", "method": {"name": "r²SCAN+rVV10", "program": "our DFT code", "known_error": "In our tests on 74 crystals, 83 quadrupole couplings of various elements lay typically 10% from the measured ones, and within 25% four times in five, though small ones can be far off."}, "notes": ["The gradients are for atoms at rest. Vzz is the tensor's principal value of largest size. A coupling is the size of eQVzz/h, for the isotope's tabulated quadrupole moment Q (Stone, IAEA, INDC(NDS)-0833, 2021). A site's number counts its element's sites in the structure's order.", "The gradient at Ni is less sure than the known error says. In our repeats of gradients over 0.3 × 10²¹ V/m² that passed our other checks, our DFT code's and VASP's sizes differed by over a quarter at 17 of 48 sites of Ni and 12 of 44 of Ir, against 4% of all others."], "caution": "Some of these results are doubtful; see the notes after them.", "structure": {"cell": {"a": 12.262, "b": 7.269, "c": 5.463, "beta": 115.7}, "sites": [["Ni", "4c", 0.25, 0.25, 0], ["Pd", "4e", 0, 0.2788, 0.25], ["S", "8f", 0.0696, 0.1884, 0.9457], ["S", "8f", 0.197, 0.3299, 0.5705]], "relaxed_in": "r²SCAN+rVV10", "starting_structure": "a calculated one from the Alexandria database"}, "values": {"sites": {"Ni": {"Vzz_1e21_V_per_m2": -15.3, "asymmetry": 0.18, "isotope": "61Ni", "quadrupole_coupling_size_MHz": 59.8, "highest_NQR_line_MHz": 30.1}, "Pd": {"Vzz_1e21_V_per_m2": null}, "S1": {"Vzz_1e21_V_per_m2": 19.0, "asymmetry": 0.71, "Vzz_axis": "towards a neighbouring S", "isotope": "33S", "quadrupole_coupling_size_MHz": 31.9, "highest_NQR_line_MHz": 17.3}, "S2": {"Vzz_1e21_V_per_m2": 17.7, "asymmetry": 0.42, "Vzz_axis": "towards a neighbouring S", "isotope": "33S", "quadrupole_coupling_size_MHz": 29.8, "highest_NQR_line_MHz": 15.3}}}, "ground_state": {"method": "r²SCAN+rVV10", "program": "our DFT code", "energy_above_hull_meV_per_atom": 138, "magnetic_order": "none"}, "notes_on_the_results": {"notes": ["In 10²¹ V/m², Vzz comes out as −5.95 (asymmetry 0.62) at Pd. That isn't given as a value, since it's what is left of large parts that cancel, on which our codes have disagreed.", "By Löwdin's projections, S1's p orbital along the axis of Vzz holds 1.09 electrons, and the two across it 1.63 each on average; S2's p orbital along the axis of Vzz holds 1.11 electrons, and the two across it 1.60 each on average. These counts move charge from anions to cations, so they compare only between sites with like neighbours, and to about 0.03 electron. In our tests such counts followed large changes of a gradient, but not always those of about 10%.", "At Ni, a coarser mesh of k-points may change the gradient by up to a quarter, or by 0.04 × 10²¹ V/m² where it is small.", "The remaining notes are on the crystal's structure and ground state.", "The crystal's relaxation moved far from the starting structure.", "The ground state's bands, in r²SCAN+rVV10, touch or overlap only slightly, and that functional can close a real gap."]}, "run_times": {"this_property": ["Our DFT code, r²SCAN+rVV10 single point with electric field gradients, 2 runs (12 atoms): 17 s (432 k-points) and 22 s (864 k-points) on 16 vCPUs (AMD EPYC).", "Our DFT code, r²SCAN+rVV10 single point (12 atoms, 432 k-points): 20 s on 16 vCPUs (AMD EPYC).", "Together these used 16 vCPU-minutes."]}}